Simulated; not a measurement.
{"formula": "Ba2TcO4", "space_group": "I4/mmm", "property": "magnetocrystalline anisotropy and orbital moments", "method": {"name": "r²SCAN with spin–orbit coupling, in the projected form, by second variation", "program": "dft", "known_error": "On insulators with first-row d³ or high-spin d⁵ ions in our tests, it missed the measured anisotropy by up to 0.35 meV per magnetic atom. On eight of those in the DFT code, second variation missed by up to 0.13 meV, which was half of that crystal's measured value, and gave the wrong sign for one with a tiny anisotropy. r²SCAN has no unique form for spins that can tilt. On 60 random magnets with small cells, in the DFT code but with older PAW data and coarser k-meshes, the spin–orbit part in its multicollinear form, which we trust less, differed from the projected form's by a median of 21%, and had the other sign for 6. In the projected form, second variation came within 10% of self-consistent runs for 56 of the 58 of those that had both."}, "notes": ["In the calculated order, spins are opposed in all of the Tc–Tc pairs at 4.02 Å and in none at 5.69 Å. The real crystal's pattern can be another.", "With 4d and 5d ions we have set three insulators against measurements, whose sizes are uncertain by a factor of two or three. For SrRu₂O₆ and NaOsO₃ r²SCAN gave the measured easy axis, but a smaller size, by up to about five times, or fifteen with canting left out. For (NH₄)₂ReF₆, with rubidium standing in for its ammonium, it gave about twice the size that a powder's susceptibility suggests, and the other sign.", "The anisotropy is for 0 K, and includes the dipolar energy. We haven't tested the orbital moments against measurements.", "An element's sites are numbered as they come in the structure.", "The remaining notes are on the crystal's structure and ground state.", "r²SCAN can choose the wrong magnetic order, or give one to a crystal that really has none."], "caution": "The crystal's structure or ground state is in some doubt; see the notes after the results.", "structure": {"cell": {"a": 4.025, "c": 13.412}, "sites": [["Ba", "4e", 0, 0, 0.3543], ["Tc", "2a", 0, 0, 0], ["O", "4c", 0, 0.5, 0], ["O", "4e", 0, 0, 0.1531]], "relaxed_in": "r²SCAN", "starting_structure": "a calculated one from the Open Quantum Materials Database"}, "values": {"anisotropy_constant_MJ_per_m3": 0.043, "anisotropy_energy_meV_per_magnetic_atom": 0.029, "easy_axis": "c", "hard_axis": "[110]", "direction_is_clear_of_the_known_error": false, "orbital_moments_μB": {"spins along c": {"Tc": -0.037, "O2": -0.002}, "spins along [1 −1 0]": {"Tc": -0.035, "O2": 0.005}}}, "ground_state": {"method": "r²SCAN", "program": "dft", "energy_above_hull_meV_per_atom": 0, "magnetic_order": "antiferromagnetic"}, "notes_on_the_results": {"notes": ["Spin–orbit coupling is added to the collinear state by second variation. In r²SCAN the spin moments within atomic spheres are Tc ±1.54, O2 ±0.07 μB. Without spin–orbit coupling, and on a rough k-mesh, the gap is about 1.6 eV.", "The easiest direction comes out as c. Spins along [1 −1 0] cost 0.0291 meV per magnetic atom more, and along [110], the hardest, 0.0340. The barrier between the first two is K = 0.043 MJ/m³, to within about 0.001 from the k-points and their smearing. K is less than semilocal functionals usually miss by in an insulator, so which direction is easier isn't settled. The order has less symmetry than the crystal, and this is for the domain whose spins are reversed by the shortest step along [1 −1 1] and kept by that along [111].", "In meV per magnetic atom, the energy along [1 −1 0] less that along c is made of +0.0160 from spin–orbit coupling in second variation and +0.0131 from the dipolar fields between the atoms (without a sample's shape). Half the change in each element's spin–orbit energy is Ba +0.0000, Tc +0.0284, O −0.0022. That splits what two elements cause together equally between them, and would add up to the first part if second order were exact. Here the shares add up to +0.0262, which is far from it, so they are at best a rough guide to which element causes the anisotropy.", "Orbital moments are means over a site's atoms, projected on orthogonalised (Löwdin) atomic orbitals, in second variation, and positive where parallel to the atom's spin.", "The dipolar part is summed over the spin density of the run without spin–orbit coupling. It leaves out each atom's field on itself, taking an atom to be all the points that lie nearest to it. With touching spheres as the atoms, it would be +0.0141 meV per magnetic atom, in place of +0.0131.", "In its projected form, r²SCAN sees the spin density only along the direction that is being tested, so a tilt of the spins away from that direction has no exchange field.", "The finest k-mesh has 384 points, with a smearing of 0.05 eV. The directions are compared by their free energies at that smearing. The PAW data and the cutoff, of 594 eV, are the defaults of the DFT code.", "The remaining notes are on the crystal's structure and ground state.", "Without a U, the gap in r²SCAN of a compound with moments on an open d shell can be several times too narrow."]}, "run_times": {"this_property": ["r²SCAN single point (14 atoms, 48 k-points, spin-polarised): 20 s on 4 vCPUs (Intel Xeon).", "NumPy and SciPy, dipolar sum over the spin density: 10 s on 4 vCPUs (Intel Xeon).", "r²SCAN single point with force-theorem magnetic anisotropy, continued from the converged state, 2 runs (14 atoms, 48 k-points, spin-polarised): 80 s and 3.8 min (384-point k-mesh for the non-self-consistent bands) on 4 vCPUs (Intel Xeon).", "Together these used 23 vCPU-minutes."]}}